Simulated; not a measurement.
{"formula": "Li2BaSnSe4", "space_group": "I-42m", "property": "orbital make-up of the electronic states", "method": {"name": "r²SCAN+rVV10, with Löwdin's projections of the states", "program": "our DFT code", "known_error": "In our tests on 61 crystals, our DFT code and VASP agreed within 0.05 eV on a centre and 1 point on a share nine times in ten, but another choice of orbitals often changes a share by 10 to 60% of itself, and typically moves a centre by 0.1 eV, or by 0.3 for an early metal's d and 0.7 for a metal's p."}, "notes": ["Our DFT code projects the states on free atoms' orbitals, made orthogonal by Löwdin's method, and our own script averages over energy, so counts and shares are approximate.", "A shell's centre is the mean energy of the middle 80% of its filled states, over all its element's atoms, and its marks are the means around their 10% and 90% points. Its count includes its share of the bonds, so a formally empty shell has one too.", "Energies are from the valence-band top, and states are counted down to −17 eV. A shell may have gaps between its marks, so its centre is a mean and needn't be a level. Weight in a distant band can pull a mark far out, and the centre too.", "The shares of the highest filled and the lowest empty state are means over any states that are degenerate with them. Those within 0.3 eV can differ, since a flatter band nearby can outweigh that state.", "The rest of the states lies in shells that aren't named, such as most elements' outer s, or in no orbital, as between the atoms. Most metals' empty p shells aren't projected on, so their neighbours' counts and shares take in part of that weight.", "The empty d shell of Ba is projected on for the shares, and not for the counts.", "The d shell of Ba is wide enough to take in part of the neighbours' states, so its weight in the filled states can be too high.", "These states are calculated without spin–orbit coupling, which would split Ba 5p, Se 4p and Sn 5p.", "The remaining notes are on the crystal's structure and ground state.", "The gap in r²SCAN+rVV10 is typically 20 to 30% too narrow, by our tests."], "values": {"filled_shells": {"Ba 5p": {"electrons_per_atom": 6.0, "centre_eV": -12.23, "lower_mark_eV": -12.9, "upper_mark_eV": -11.5}, "Sn 5s": {"electrons_per_atom": 1.2, "centre_eV": -7.68, "lower_mark_eV": -13.0, "upper_mark_eV": -6.0}, "Sn 5p": {"electrons_per_atom": 2.1, "centre_eV": null, "lower_mark_eV": null, "upper_mark_eV": -1.9}, "Se 4p": {"electrons_per_atom": 5.0, "centre_eV": -1.67, "lower_mark_eV": -3.8, "upper_mark_eV": -0.6}}, "shares_within_0.3_eV_of_the_valence_band_top_percent": {"Se 4p": 97, "Sn 5p": 1, "Ba 5d": 1, "the rest": 2}, "shares_within_0.3_eV_of_the_conduction_band_bottom_percent": {"Se 4p": 39, "Sn 5s": 36, "Ba 5d": 18, "the rest": 7}, "shares_of_the_highest_filled_state_percent": {"Se 4p": 99, "the rest": 1}, "shares_of_the_lowest_empty_state_percent": {"Sn 5s": 37, "Se 4p": 33, "Ba 5d": 23, "the rest": 6}}, "structure": {"cell": {"a": 7.114, "c": 8.46}, "sites": [["Li", "4d", 0, 0.5, 0.25], ["Ba", "2a", 0, 0, 0], ["Sn", "2b", 0, 0, 0.5], ["Se", "8i", 0.2048, 0.2048, 0.3269]], "relaxed_in": "r²SCAN+rVV10", "starting_structure": "a calculated one, made by putting other elements into a structure from the Materials Project or the Crystallography Open Database and relaxing it with the learned potential PET-OMat"}, "ground_state": {"method": "r²SCAN+rVV10", "program": "our DFT code", "energy_above_hull_meV_per_atom": 0, "magnetic_order": "none"}, "notes_on_the_results": {"notes": ["Part of Sn 5p lies far down, among the s bands, which pull its lower mark down to −12.2 eV, and can pull its centre too, which comes out at −4.85 eV, so neither is given as a value.", "The highest energy at which Ba 5p holds most of the states is −12.23 eV, with no empty range between that and the next filled states."]}, "run_times": {"this_property": ["Our DFT code, r²SCAN+rVV10 single point with density of states, 2 runs (8 atoms, 5×5×5 k-mesh, 11×11×11 k-mesh for the density of states): 24 to 32 s each on 16 vCPUs (Intel Xeon).", "Of these, the runs added for the analysis of the shells (methods run: r²SCAN+rVV10) used 6.4 vCPU-minutes.", "Of these, the runs added for the analysis of the band edges (methods run: r²SCAN+rVV10) used 8.5 vCPU-minutes.", "A calculation may also rest on runs that weren't added for it."]}}